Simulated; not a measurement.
{"formula": "CsSrTaSe4", "space_group": "P2_1/m", "property": "electric field gradients and quadrupole couplings", "method": {"name": "r²SCAN+rVV10", "program": "dft", "known_error": "In our tests on 74 crystals, 83 quadrupole couplings of various elements lay typically 10% from the measured ones, and within 25% four times in five, though small ones can be far off."}, "notes": ["The gradients are for atoms at rest. Vzz is the tensor's principal value of largest size. A coupling is the size of eQVzz/h, for the isotope's tabulated quadrupole moment Q (Stone, IAEA, INDC(NDS)-0833, 2021). A site's number counts its element's sites in the structure's order.", "Spin–orbit coupling is left out, which can move the gradients at and beside Ta. In our tests it moved some heavy elements' by next to nothing, and Bi's in Bi₂Se₃ by over half.", "The remaining notes are on the crystal's structure and ground state.", "The gap in r²SCAN+rVV10 is typically 20 to 30% too narrow, by our tests."], "caution": "Some of these results are doubtful; see the notes after them.", "structure": {"cell": {"a": 7.086, "b": 7.236, "c": 9.817, "beta": 108.77}, "sites": [["Cs", "2e", 0.2227, 0.25, 0.4322], ["Sr", "2e", 0.2713, 0.25, 0.9551], ["Ta", "2e", 0.7038, 0.25, 0.8197], ["Se", "2e", 0.9022, 0.25, 0.067], ["Se", "2e", 0.9055, 0.25, 0.6657], ["Se", "4f", 0.4827, 0.5096, 0.7757]], "relaxed_in": "r²SCAN+rVV10", "starting_structure": "a calculated one from the Alexandria database"}, "values": {"sites": {"Cs": {"Vzz_1e21_V_per_m2": 3.66, "asymmetry": 0.53, "Vzz_axis": "at 61° to its shortest bond (to Se)", "isotope": "133Cs", "quadrupole_coupling_size_MHz": 0.303, "highest_NQR_line_MHz": 0.063}, "Sr": {"Vzz_1e21_V_per_m2": 3.85, "asymmetry": 0.47, "isotope": "87Sr", "quadrupole_coupling_size_MHz": 28.4, "highest_NQR_line_MHz": 4.65}, "Ta": {"Vzz_1e21_V_per_m2": -7.82, "asymmetry": 0.69, "isotope": "181Ta", "quadrupole_coupling_size_MHz": 599, "highest_NQR_line_MHz": 122}, "Se1": {"Vzz_1e21_V_per_m2": -2.74, "asymmetry": 0.62}, "Se2": {"Vzz_1e21_V_per_m2": 2.8, "asymmetry": 0.22}, "Se3": {"Vzz_1e21_V_per_m2": 1.74, "asymmetry": 0.82}}}, "ground_state": {"method": "r²SCAN+rVV10", "program": "dft", "energy_above_hull_meV_per_atom": 13, "magnetic_order": "none"}, "notes_on_the_results": {"notes": ["Where the asymmetry is near 1, Vzz's sign and axis say little."]}, "run_times": {"this_property": ["r²SCAN+rVV10 single point with electric field gradients (14 atoms, 90 k-points): 24 s on 16 vCPUs (Intel Xeon)."]}}